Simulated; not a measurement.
{"formula": "Li8TaNb7O24", "space_group": "R3", "property": "core-level shift in X-ray photoemission", "of": {"line": "Nb 3d", "reference": "niobium, in space group 229"}, "method": {"name": "r²SCAN without spin–orbit coupling, with a core electron taken out of one atom in a supercell of 80 atoms, and the valence electrons relaxed (ΔSCF). Our own script subtracts the reference crystal's result", "program": "VASP 6.6.1, with our DFT code and pydefect 0.10.1 for a charged supercell's images", "known_error": "In our tests on 16 lines of oxides with a gap, 11 shifts were 0.4 to 1.5 eV above the measured ones, by 1.1 on average, and the others, which were Ti's and those of the narrow-gap Bi₂O₂Se, were up to 0.8 below them."}, "notes": ["The hole leaves the supercell charged. The screening part includes a correction of +0.45 eV for its periodic images, with the electrons' permittivity of 4.7 to 4.9 that our DFT code gives in r²SCAN.", "Counted from the valence band's top, as the known error's measurements of such crystals are too, a shift tells as much of that top as of the atom's charge. Counted from the Fermi level, as most spectra are, the line would lie higher by up to that top's real distance from the conduction band. The top is r²SCAN's, whose error differs between kinds of state, so a small shift between two crystals with unlike tops may be the functional's.", "The sites of Nb are numbered as the structure lists them, and a value without a site is the mean over its atoms.", "A positive shift is a higher binding energy than the reference's. The initial-state part is from the level's depth in the ground state, and the screening part is positive where the hole is screened less well than in the reference. Satellites, vibrations and surfaces are left out.", "The level's depth is from the crystal's own cell, and the screening part from two runs of the supercell with the same settings, with the hole and without. There the hole's atom is a species of its own, and the others may have softer PAW files.", "The reference was calculated at its measured structure.", "The remaining notes are on the crystal's structure and ground state.", "In a wide-gap oxide of Ti, V, Nb, Ta, Mo or W, the gap in r²SCAN is typically 0 to 15% below the measured edge of absorption, by our tests."], "values": {"binding_energy_from_the_valence_band_top_eV": 204.37, "binding_energy_shift_eV": 2.07, "initial_state_part_eV": 0.23, "screening_part_eV": 1.84, "binding_energy_from_the_valence_band_top_by_site_eV": {"Nb1": 204.36, "Nb2": 204.39, "Nb3": 204.35}, "binding_energy_shift_by_site_eV": {"Nb1": 2.06, "Nb2": 2.09, "Nb3": 2.05}, "initial_state_part_by_site_eV": {"Nb1": 0.22, "Nb2": 0.25, "Nb3": 0.21}, "screening_part_by_site_eV": {"Nb1": 1.84, "Nb2": 1.84, "Nb3": 1.84}, "counted_from": "the valence band's top", "reference_counted_from": "the Fermi level"}, "structure": {"cell": {"a": 10.274, "c": 13.874}, "sites": [["Li", "3a", 0, 0, 0], ["Li", "3a", 0, 0, 0.4978], ["Li", "9b", 0.0001, 0.4999, 0.4984], ["Li", "9b", 0.1666, 0.8326, 0.3323], ["Ta", "3a", 0, 0, 0.7836], ["Nb", "3a", 0, 0, 0.2802], ["Nb", "9b", 0.0021, 0.5017, 0.281], ["Nb", "9b", 0.1666, 0.8334, 0.1135], ["O", "9b", 0.0222, 0.1717, 0.2171], ["O", "9b", 0.022, 0.3508, 0.7168], ["O", "9b", 0.0225, 0.6721, 0.2174], ["O", "9b", 0.0237, 0.8515, 0.7173], ["O", "9b", 0.1494, 0.4777, 0.217], ["O", "9b", 0.1497, 0.6719, 0.7173], ["O", "9b", 0.1616, 0.0185, 0.8834], ["O", "9b", 0.1615, 0.1445, 0.3839]], "relaxed_in": "r²SCAN", "starting_structure": "an ordered model of a disordered alloy, made by putting other elements into a structure from the Materials Project or the Crystallography Open Database and relaxing it with the learned potential PET-OMat"}, "ground_state": {"method": "r²SCAN", "program": "our DFT code", "energy_above_hull_meV_per_atom": 0, "magnetic_order": "none"}, "run_times": {"this_property": ["Our DFT code, r²SCAN DFPT permittivity and Born charges with their ground state (40 atoms, 3×3×3 k-mesh, further k-points of its own for the field's response): 30 s on 16 vCPUs (AMD EPYC).", "pydefect, image-charge correction: 2 s on 4 vCPUs (Intel Xeon).", "Its runs, timed or not, include those on its reference."]}}